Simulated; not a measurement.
{"formula": "Fe38O39", "space_group": "P-1", "property": "effective masses", "method": {"name": "r²SCAN+U without spin–orbit coupling or phonons, as the bare bands' conductivity masses, averaged over each edge's carriers at 300 K", "program": "The DFT code and BoltzTraP2 26.3.1"}, "notes": ["A carrier's mass is the harmonic mean over directions.", "The distance to the next band is the least at one k-point, among the states within 0.1 eV of the edge.", "The moments are held in their order, which a real crystal may have lost at 300 K. Another order, even of nearly the same energy, can halve or double a heavy mass.", "Values are capped at 50 mₑ. A heavier mass is only rough, and the interpolation's noise can make it far too light.", "The calculated cell is nearly 78 copies of a smaller one. That folds the bands, so the next band can be the same one, brought from another wavevector.", "These masses can depend strongly on the U, and with the same U two codes differed by a quarter in one of our tests. Real carriers in such a crystal may hop as small polarons, which are left out.", "The remaining notes are on the crystal's structure and ground state.", "In our tests on oxides, the gap in r²SCAN with a U missed measured ones by 0.5 eV on average, and was about as often too wide as too narrow.", "r²SCAN+U can choose the wrong magnetic order, or give one to a crystal that really has none."], "caution": "Some of these results are doubtful; see the notes after them.", "structure": {"cell": {"a": 10.136, "b": 10.106, "c": 10.166, "alpha": 100.71, "beta": 113.71, "gamma": 114.04}, "sites": [["Fe", "2i", 0.0034, 0.1624, 0.1598], ["Fe", "2i", 0.0782, 0.0637, 0.6777], ["Fe", "2i", 0.0785, 0.3976, 0.0135], ["Fe", "2i", 0.0779, 0.7268, 0.3536], ["Fe", "2i", 0.1559, 0.3049, 0.5239], ["Fe", "2i", 0.151, 0.6267, 0.8476], ["Fe", "2i", 0.1542, 0.9583, 0.1931], ["Fe", "2i", 0.2237, 0.5324, 0.3787], ["Fe", "2i", 0.2217, 0.845, 0.698], ["Fe", "2i", 0.2347, 0.1935, 0.0364], ["Fe", "2i", 0.303, 0.0883, 0.5514], ["Fe", "2i", 0.3065, 0.7537, 0.2188], ["Fe", "2i", 0.31, 0.4215, 0.8893], ["Fe", "2i", 0.3751, 0.6483, 0.7303], ["Fe", "2i", 0.3901, 0.3216, 0.396], ["Fe", "2i", 0.3881, 0.9859, 0.0672], ["Fe", "2i", 0.4567, 0.211, 0.9074], ["Fe", "2i", 0.4618, 0.5545, 0.244], ["Fe", "2i", 0.4697, 0.8893, 0.5784], ["O", "1a", 0, 0, 0], ["O", "2i", 0.004, 0.6781, 0.6928], ["O", "2i", 0.0582, 0.5559, 0.17], ["O", "2i", 0.0761, 0.215, 0.8463], ["O", "2i", 0.0627, 0.8905, 0.5165], ["O", "2i", 0.1495, 0.4592, 0.7049], ["O", "2i", 0.1601, 0.7836, 0.0277], ["O", "2i", 0.1726, 0.1387, 0.3674], ["O", "2i", 0.2366, 0.3761, 0.204], ["O", "2i", 0.2372, 0.0225, 0.8659], ["O", "2i", 0.2483, 0.6997, 0.5521], ["O", "2i", 0.2913, 0.9114, 0.3821], ["O", "2i", 0.3107, 0.5943, 0.0399], ["O", "2i", 0.3158, 0.2694, 0.7247], ["O", "2i", 0.3752, 0.819, 0.9014], ["O", "2i", 0.3703, 0.1404, 0.2146], ["O", "2i", 0.3857, 0.4891, 0.5629], ["O", "2i", 0.4554, 0.7245, 0.4091], ["O", "2i", 0.4537, 0.0455, 0.729], ["O", "2i", 0.4688, 0.3815, 0.0863]], "relaxed_in": "r²SCAN+U (U = 2.5 eV on Fe)", "starting_structure": "a calculated one from the Materials Project"}, "values": {"electron_mass_mₑ": "over 50", "electron_masses_by_direction_mₑ": {"along [111]": "over 50", "at 7° from [11−1]": "over 50", "at 9° from [1−10]": "over 50"}, "electron_density_of_states_mass_mₑ": 15, "effective_density_of_conduction_states_at_300_K_per_cm3": 1.5e+21, "distance_to_the_next_conduction_band_of_its_spin_eV": 0.0, "hole_mass_mₑ": "over 50", "hole_masses_by_direction_mₑ": {"at 5° from c": "over 50", "at 20° from [111]": "over 50", "at 9° from [1−10]": "over 50"}, "hole_density_of_states_mass_mₑ": 13, "effective_density_of_valence_states_at_300_K_per_cm3": 1.1e+21, "distance_to_the_next_valence_band_of_its_spin_eV": 0.26}, "ground_state": {"method": "r²SCAN+U", "program": "dft", "energy_above_hull_meV_per_atom": 26, "magnetic_order": "antiferromagnetic"}, "notes_on_the_results": {"notes": ["Electrons: 130 mₑ along [111], 750 at 7° from [11−1] and 93000 at 9° from [1−10], with a harmonic mean of 340. Their density-of-states mass, with all bands and valleys, is 15.4 mₑ. At the edge's own wavevector, the next band of its spin lies 0.03 eV higher. Among the states within 0.1 eV of the edge, that vertical distance falls to zero.", "Holes: 550 mₑ at 5° from c, 4300 at 20° from [111] and over 100000 at 9° from [1−10], with a harmonic mean of 1500. Their density-of-states mass, with all bands and valleys, is 12.6 mₑ. At the edge's own wavevector, the next band of its spin lies 0.27 eV lower. Among the states within 0.1 eV of the edge, that vertical distance falls to about 0.26 eV.", "The remaining notes are on the crystal's structure and ground state.", "The lowest calculated mixture of competing phases rests on the fitted energy of Fe, with which that metal's compounds are usually off by 0.1 eV for each of its atoms, and seldom by over 0.3. Alloys and other metal-rich compounds of Fe are left out in r²SCAN+U, and one of them might lower the mixture.", "The electrons with a U may settle in several states, and the search for others didn't end, so a lower one may have been missed."], "on_the_method": {"known_error": "We have no test on magnets or on bands as narrow as its electrons' and holes', whose masses depend strongly on the functional and the U, and whose real carriers often hop as small polarons."}}, "run_times": {"this_property": ["r²SCAN+U single point with band energies, 11 runs (154 atoms, 32 k-points, spin-polarised): from 7.2 min (bands at 1 k-point) to 43 min (bands at 80 k-points) on 16 vCPUs, summing to 3.9 h.", "BoltzTraP2, band interpolation and Boltzmann transport (154 atoms, 58 bands, 20 irreducible k-points): 7 s on 4 vCPUs (AMD EPYC).", "Together these used 62 vCPU-hours."]}}